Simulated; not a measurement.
{"formula": "Y(NH3)(BH4)3", "space_group": "Cmc2_1", "property": "Seebeck coefficient against doping and temperature", "of": {"carriers": "holes"}, "method": {"name": "Boltzmann equation at a constant relaxation time, on HSE06's bands with spin–orbit coupling, as our own script fitted them to its levels and r²SCAN's", "program": "The DFT code and BoltzTraP2 26.3.1", "known_error": "In our only tests with gaps over 1 eV in r²SCAN, on three oxides and TiCoSb, whose gaps reach 2.2 eV, it fell short of all 14 measured coefficients, typically by a third. Our checks add no k-points between the lines that a note describes, so a value can occasionally be off by several times what they show, above all where many bands cross near an edge, as in a supercell."}, "notes": ["Each mass is that of one parabolic band with as many holes and the same conductivity or Seebeck coefficient.", "The values without an axis are for grains of all orientations side by side.", "While one sign of carrier conducts, the coefficient depends on how the relaxation time changes with energy, and not on its length. The second set of values has scattering in proportion to the density of states, which in doped crystals missed measurements by more, nearly always falling short, and sometimes had the wrong sign.", "Doping only moves the Fermi level in the static crystal's bands, which is crude at 10²¹ per cm³. Phonon drag and polarons are left out, and whether the crystal can be so doped or so heated isn't calculated.", "The remaining notes are on the crystal's structure and ground state.", "The gap in r²SCAN+rVV10 is typically 20 to 30% too narrow, by our tests."], "caution": "Some of these results are doubtful; see the notes after them.", "structure": {"cell": {"a": 7.768, "b": 7.661, "c": 11.564}, "sites": [["N", "4a", 0, 0.2343, -0.0099], ["H", "4a", 0, 0.0854, 0.3421], ["H", "4a", 0, 0.1031, 0.9744], ["H", "4a", 0, 0.1653, 0.5079], ["H", "8b", 0.1052, 0.283, 0.9486], ["H", "8b", 0.1272, 0.2993, 0.3842], ["H", "8b", 0.1276, 0.0266, 0.1714], ["H", "8b", 0.1488, 0.4858, 0.5927], ["H", "8b", 0.1642, 0.4769, 0.7688], ["H", "8b", 0.2065, 0.2673, 0.674], ["Y", "4a", 0, 0.2939, 0.1988], ["B", "4a", 0, 0.21, 0.4087], ["B", "8b", 0.2231, 0.4259, 0.6766]], "relaxed_in": "r²SCAN+rVV10", "starting_structure": "a calculated one from the Materials Project"}, "values": {"net_doping_per_cm3": [1e+18, 1e+19, 1e+20, 1e+21], "seebeck_coefficient_microvolt_per_K": {"300 K": [661, 463, 267, 100], "600 K": [753, 555, 358, 173], "900 K": [805, 606, 409, 216]}, "seebeck_coefficient_with_scattering_by_density_of_states_microvolt_per_K": {"300 K": [607, 410, 217, 46], "600 K": [690, 492, 295, 108], "900 K": [745, 546, 349, 157]}, "seebeck_coefficient_by_axis_microvolt_per_K": {"a": {"300 K": [655, 457, 262, 100], "600 K": [751, 552, 356, 172], "900 K": [802, 603, 405, 213]}, "b": {"300 K": [652, 454, 258, 85], "600 K": [739, 540, 343, 159], "900 K": [795, 597, 400, 209]}, "c": {"300 K": [726, 528, 332, 147], "600 K": [801, 603, 404, 207], "900 K": [null, null, null, null]}}, "conductivity_over_relaxation_time_1e18_per_ohm_m_s": {"300 K": [0.014, 0.14, 1.3, 11], "600 K": [0.01, 0.1, 0.99, 8.7], "900 K": [0.0075, 0.075, 0.75, 6.8]}, "conductivity_over_relaxation_time_by_axis_1e18_per_ohm_m_s": {"a": {"300 K": [0.013, 0.13, 1.3, 10], "600 K": [0.0092, 0.092, 0.91, 7.9], "900 K": [0.0068, 0.068, 0.68, 6.1]}, "b": {"300 K": [0.024, 0.23, 2.3, 18], "600 K": [0.016, 0.16, 1.5, 13], "900 K": [0.011, 0.11, 1.1, 9.7]}, "c": {"300 K": [0.0043, 0.043, 0.45, 5.9], "600 K": [0.0052, 0.052, 0.52, 5.4], "900 K": [null, null, null, null]}}, "fermi_level_below_the_valence_band_top_eV": {"300 K": [-0.13, -0.07, -0.01, 0.08], "600 K": [-0.33, -0.21, -0.09, 0.05], "900 K": [-0.56, -0.38, -0.2, -0.01]}, "conductivity_mass_in_electron_masses": {"300 K": [2.1, 2.1, 2.1, 2.5], "600 K": [2.8, 2.8, 2.8, 3.2], "900 K": [3.7, 3.7, 3.8, 4.1]}, "seebeck_mass_in_electron_masses": {"300 K": [3.7, 3.7, 3.6, 3.6], "600 K": [3.7, 3.7, 3.7, 3.8], "900 K": [3.7, 3.7, 3.7, 3.7]}, "highest_power_factor_over_relaxation_time_1e10_W_per_m_K2_s": {"300 K": 13, "600 K": 26, "900 K": 32}, "doping_at_that_power_factor_per_cm3": {"300 K": 4e+20, "600 K": 1e+21, "900 K": 1e+21}, "seebeck_coefficient_at_that_power_factor_microvolt_per_K": {"300 K": 159, "600 K": 173, "900 K": 216}, "gap_of_these_bands_eV": 5.94}, "ground_state": {"method": "r²SCAN+rVV10", "program": "dft", "energy_above_hull_meV_per_atom": 8, "magnetic_order": "none"}, "notes_on_the_results": {"notes": ["The bands are r²SCAN's, corrected by a fit to HSE06's own levels at 44 k-points. Near the edges the fit misses a point that is left out of it by about 3 meV, on average.", "The bands have a gap of 5.94 eV, against a gap of 5.11 eV in r²SCAN with spin–orbit coupling.", "Within 0.3 eV of their top, the valence bands have maxima at the zone-boundary point k = (1, 0, 0) (one valley), at the zone-boundary point k = (1, 0, 0.5) (one valley, 0.01 eV lower), at the zone-boundary point k = (1, 0, 0) (one valley, 0.06 eV lower), at a point near k = (0.03, 0.86, 0) (2 valleys, 0.16 eV lower) and further off at other points. Here k is in the reciprocal axes of the conventional cell. Valleys with a barrier of under 15 meV between them count as one. Where two bands cross, the interpolation can make the crossing look like a valley.", "The sums count the calculated bands' states within 1.2 eV of the band edges, with BoltzTraP2's limit on the Fermi function's argument (fd._FD_XMAX) set to 60. For the second set, our script finds the mean squared velocity at each energy in bins of 0.005 meV, on up to eight randomly shifted k-meshes.", "BoltzTraP2 interpolated the bands from 333 k-points that symmetry leaves distinct, and misses further points near the edges by about 1 meV. The crystal's lattice planes lie up to 11.6 Å apart, so each k-point near a band edge was put on a line of 12 across the zone, at right angles to those planes. As a check, the sums were repeated with lines of half as many, and with a Fourier series that is smoother from one line to the next, each time with other random shifts. That changes the given tables of Seebeck coefficients and conductivities by 5% or less, with a coefficient's size taken as at least 86 μV/K and at most 500. Any that it changes by over 5%, or doesn't give, is null, as is an axis's coefficient wherever its conductivity is. So is any mass or power factor that rests on one, or itself changes by over 10%, or whose best doping isn't settled.", "The highest power factor is sought among the dopings of 10¹⁷ to 10²¹ per cm³ that give the coefficient the carriers' own sign, and leave the Fermi level within 0.5 eV of the gap. At 600 and 900 K it is still rising at one of those limits."]}, "run_times": {"this_property": ["r²SCAN single point (40 atoms, 36 k-points): 17 s on 4 vCPUs (AMD EPYC).", "r²SCAN single point (40 atoms, 144 k-points): 11 s on 16 vCPUs (AMD EPYC).", "r²SCAN single point with band energies, 2 runs (40 atoms, 36 k-points): 9 s (bands at 18 k-points) and 11 s (bands at 38 k-points) on 16 vCPUs (AMD EPYC).", "r²SCAN single point with band energies (40 atoms, 36 k-points, bands at 7 k-points): 17 s on 4 vCPUs (AMD EPYC).", "r²SCAN+SOC single point with band energies, 6 runs (40 atoms, 36 k-points): from 8 s (bands at 7 k-points) to 86 s (bands at 106 k-points) on 16 vCPUs, summing to 3.0 min.", "Gaussian-process model of a hybrid's correction to the bands, 3 runs: 1 to 3 s each on 4 vCPUs (Intel Xeon), summing to 6 s.", "HSE06+SOC single point with band energies, 2 runs (40 atoms, 16 k-points, light settings): 1.7 min (bands at 16 k-points) and 2.5 min (bands at 21 k-points) on 16 vCPUs (AMD EPYC).", "r²SCAN+SOC single point with band energies, 2 runs (40 atoms, 36 k-points): 60 s (bands at 107 k-points) and 2.8 min (bands at 108 k-points) on 16 vCPUs (Intel Xeon).", "BoltzTraP2, band interpolation and Boltzmann transport, 3 runs (40 atoms, 34 bands): from 23 s to 31 s (both of those: 333 irreducible k-points) on 4 vCPUs (AMD EPYC), summing to 80 s.", "BoltzTraP2, band interpolation and search for valleys (40 atoms, 34 bands, 124 irreducible k-points): 3 s on 4 vCPUs (AMD EPYC).", "Together these used 3.2 vCPU-hours."]}}